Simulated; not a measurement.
{"material": "amorphous Ni₆₁Zr₂₁Hf₁₈", "family": "amorphous metals", "design": {"base": "Ni", "second": "Hf", "second_percent": 18, "third": "Zr", "third_percent": 21, "fourth": null, "fourth_percent": 0}, "nominal_atomic_percent": {"Hf": 18.0, "Ni": 61.0, "Zr": 21.0}, "method": "One cell of this glass, which learned potentials quenched from the melt and DFT then relaxed. One cell's values scatter about the glass's. So fast a quench leaves more disorder than a real glass has, and the composition may really crystallise or unmix. VASP then calculated the cells in r²SCAN at one k-point, without spin. A cell counts as relaxed if no force is over 0.15 eV/Å. For the moduli, our DFT code relaxed the atoms of this cell further, to a tolerance of 0.01 eV/Å, in r²SCAN at one k-point, at VASP's volume and with spin treated as in VASP. No atom moved by more than 0.08 Å. Our DFT code then relaxed the atoms again under each of six strains, at ±1%. A cell gives no moduli if an atom then moves by over 0.15 Å. One k-point is coarse for a metal, so a finer mesh could move the moduli either way. The moduli are Voigt's averages, an upper bound. Neighbours are counted within the mean of their solid-angle shells, and their means are over the atoms. The mean bond length averages each kind of bond's median. The formation energy is from the elements' crystals and molecules, whose runs had their own cutoff and k-meshes, with no correction.", "check_against_measurements": {"summary": "Against measurements on amorphous metals, this method's mean error, and its root-mean-square error in a change, were: density 3% high and 9% (31 cases); Young's modulus 9% low and 17% (58 cases, and 2 with no value). Over amorphous materials of all sorts, they were 1% high and 2% for 50 bond lengths, and 1% high and 13% for 53 coordination numbers. No formation energy or thermal conductivity was compared. Magnetisations were compared almost only for alloys rich in Fe, Co and Ni. The spins start parallel, so a dilute alloy can keep a moment here and really be no ferromagnet, as Co₄₅Y₅₅ did, with 0.12 T. Moduli for which DFT relaxed the atoms under strain, as here, weren't compared with measurements. In those that were, a learned potential proposed how the atoms shift, which relaxes them less fully, and so gives stiffer values. So this record's method is probably further below measured moduli, on average, than that comparison shows.", "properties": {"density": {"bar": "missed, with an error in a change of 9%, against a bar of 5.5% and 80% for predicting no change", "least_change_taken_as_resolved": "10%"}, "Young's modulus": {"bar": "unchecked", "least_change_taken_as_resolved": "22%"}}}, "atoms_in_the_cell": {"Hf": 18, "Ni": 61, "Zr": 21}, "density_g_per_cm3": 9.746, "youngs_modulus_gpa": 94.549, "mean_coordination": 11.98, "mean_bond_length_angstrom": 2.754, "formation_energy_ev_per_atom": -0.36, "bulk_modulus_gpa": 159.198, "shear_modulus_gpa": 33.743, "failures": [], "structure_from_the_learned_potential": {"cubic_cell_side_angstrom": 11.434, "positions_angstrom": {"Hf": [[5.219, 1.699, 10.236], [11.4, 0.374, 2.911], [0.516, 3.473, 6.825], [3.797, 5.957, 3.59], [0.197, 3.45, 3.583], [8.511, 6.563, 2.061], [7.962, 8.098, 9.125], [2.659, 10.658, 6.651], [9.805, 0.898, 7.233], [4.675, 2.659, 2.403], [1.081, 8.449, 8.552], [0.668, 6.229, 11.126], [3.619, 4.569, 10.437], [7.94, 2.024, 3.11], [2.277, 7.873, 5.405], [11.399, 6.865, 3.274], [6.514, 6.02, 11.139], [10.046, 2.304, 0.917]], "Ni": [[1.062, 0.77, 0.481], [6.007, 3.643, 0.249], [1.277, 8.749, 11.38], [10.482, 7.876, 0.988], [7.549, 3.692, 5.176], [5.582, 0.12, 6.213], [9.068, 4.28, 3.194], [2.637, 6.618, 9.408], [5.1, 4.192, 4.992], [7.553, 1.917, 0.353], [5.842, 6.9, 2.179], [4.735, 6.907, 5.671], [1.228, 6.053, 7.423], [3.54, 1.091, 0.71], [1.317, 5.32, 5.048], [9.026, 3.416, 7.223], [4.337, 4.997, 1.362], [5.783, 1.924, 4.534], [2.554, 2.177, 10.145], [7.112, 11.167, 3.854], [5.922, 0.541, 1.495], [9.16, 6.25, 10.904], [10.422, 8.167, 10.041], [1.974, 10.334, 4.107], [9.529, 0.089, 4.638], [5.116, 6.825, 9.11], [6.67, 8.651, 4.133], [7.24, 0.468, 8.249], [9.306, 10.376, 8.967], [4.111, 0.811, 8.035], [10.153, 8.738, 7.605], [11.181, 7.21, 6.009], [6.349, 7.939, 7.004], [10.718, 4.974, 1.54], [4.293, 8.554, 3.459], [9.866, 2.464, 5.067], [3.568, 8.074, 7.608], [4.736, 10.615, 11.173], [8.676, 7.183, 6.737], [2.349, 1.308, 3.026], [2.129, 8.004, 2.729], [3.436, 3.06, 8.184], [8.296, 8.571, 0.302], [0.323, 10.82, 8.007], [1.813, 5.6, 1.929], [0.626, 0.986, 5.464], [5.64, 4.185, 9.152], [8.382, 4.267, 0.809], [3.494, 8.797, 9.984], [8.563, 0.042, 1.533], [6.595, 4.477, 2.579], [1.725, 1.413, 7.8], [10.568, 4.213, 10.687], [9.177, 7.653, 4.526], [0.3, 9.392, 2.298], [2.685, 3.768, 3.496], [7.767, 1.227, 5.773], [4.743, 9.253, 5.783], [1.289, 4.36, 9.266], [9.153, 1.105, 9.991], [5.888, 8.558, 10.705]], "Zr": [[0.026, 1.994, 9.671], [2.407, 11.061, 9.885], [3.606, 7.356, 0.628], [3.641, 5.243, 7.158], [11.186, 9.748, 5.449], [6.038, 2.573, 7.126], [6.885, 6.17, 4.596], [9.742, 5.146, 5.439], [1.679, 3.196, 0.976], [2.712, 10.295, 1.554], [7.824, 9.928, 6.19], [7.378, 10.877, 10.703], [7.026, 5.481, 7.565], [10.605, 10.479, 11.372], [4.567, 11.119, 3.922], [8.174, 3.457, 9.741], [5.309, 9.928, 8.428], [10.297, 5.821, 8.492], [6.168, 9.41, 1.739], [3.157, 2.222, 5.468], [9.139, 9.521, 2.933]]}}, "structure_relaxed_by_dft": {"cubic_cell_side_angstrom": 11.406, "positions_angstrom": {"Hf": [[5.15, 1.772, 10.334], [0.01, 0.371, 2.853], [0.624, 3.38, 6.685], [3.752, 5.787, 3.658], [0.033, 3.49, 3.521], [8.425, 6.625, 2.008], [8.013, 8.155, 9.034], [2.757, 10.592, 6.595], [9.852, 0.756, 7.063], [4.472, 2.756, 2.492], [1.039, 8.415, 8.442], [0.663, 6.196, 11.173], [3.515, 4.574, 10.505], [7.903, 2.215, 3.082], [2.299, 7.827, 5.37], [11.303, 6.82, 3.226], [6.463, 6.119, 11.089], [9.915, 2.161, 0.804]], "Ni": [[1.056, 0.67, 0.416], [5.996, 3.711, 0.351], [1.248, 8.709, 11.285], [10.424, 7.864, 0.95], [7.566, 3.692, 5.289], [5.541, 0.125, 6.122], [8.99, 4.54, 3.352], [2.572, 6.615, 9.383], [5.159, 4.185, 5.146], [7.475, 1.957, 0.331], [5.81, 6.906, 2.205], [4.698, 6.767, 5.769], [1.14, 5.999, 7.364], [3.491, 1.087, 0.828], [1.223, 5.414, 5.004], [9.048, 3.26, 7.362], [4.408, 5.064, 1.389], [5.811, 1.971, 4.501], [2.496, 2.132, 10.206], [7.071, 11.232, 3.774], [5.853, 0.637, 1.507], [9.143, 6.226, 10.867], [10.414, 8.134, 9.97], [2.002, 10.235, 4.045], [9.518, 0.159, 4.468], [5.053, 6.806, 9.06], [6.69, 8.659, 3.907], [7.32, 0.202, 8.016], [9.49, 10.475, 9.039], [4.237, 0.731, 8.097], [10.117, 8.915, 7.509], [11.138, 7.278, 5.968], [6.33, 7.883, 7.028], [10.634, 4.955, 1.546], [4.265, 8.471, 3.359], [9.827, 2.494, 5.109], [3.541, 8.109, 7.572], [4.742, 10.653, 11.065], [8.684, 7.206, 6.752], [2.329, 1.296, 3.196], [2.094, 7.873, 2.712], [3.564, 2.978, 8.328], [8.252, 8.571, 0.218], [0.474, 10.812, 7.772], [1.831, 5.389, 1.983], [0.759, 0.952, 5.379], [5.595, 4.204, 9.239], [8.382, 4.238, 0.947], [3.5, 8.755, 10.023], [8.453, 0.115, 1.616], [6.474, 4.506, 2.694], [1.835, 1.428, 7.774], [10.618, 4.155, 10.712], [9.144, 7.658, 4.486], [0.323, 9.334, 2.259], [2.483, 3.628, 4.081], [7.764, 1.181, 5.694], [4.841, 9.146, 5.666], [1.291, 4.294, 9.201], [8.923, 1.388, 9.579], [5.914, 8.594, 10.578]], "Zr": [[11.4, 1.927, 9.574], [2.399, 10.97, 9.8], [3.592, 7.317, 0.672], [3.561, 5.11, 7.201], [11.171, 9.719, 5.294], [6.224, 2.484, 7.269], [6.868, 6.23, 4.633], [9.725, 5.151, 5.614], [1.531, 3.091, 0.992], [2.716, 10.194, 1.492], [7.82, 9.842, 5.999], [7.459, 10.973, 10.62], [6.892, 5.479, 7.539], [10.554, 10.402, 11.359], [4.556, 11.037, 3.83], [8.124, 3.724, 9.845], [5.343, 9.863, 8.355], [10.309, 5.812, 8.536], [6.132, 9.442, 1.592], [3.44, 2.06, 5.674], [9.112, 9.511, 2.83]]}}, "run_times": ["tight r²SCAN relaxation in our DFT code, 6 runs (100 atoms): 35 to 102 s each on 16 vCPUs (AMD EPYC, Intel Xeon).", "r²SCAN relaxations in our DFT code at a strain of each sign, 23 runs (100 atoms): 69 to 227 s each on 16 vCPUs (AMD EPYC, Intel Xeon)."]}